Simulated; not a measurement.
{"formula": "AgMgInSe3", "space_group": "Cm", "property": "effective masses", "method": {"name": "r²SCAN+rVV10 without spin–orbit coupling or phonons, as the bare bands' conductivity masses, averaged over each edge's carriers at 300 K", "program": "The DFT code and BoltzTraP2 26.3.1"}, "notes": ["A carrier's mass is the harmonic mean over directions.", "The distance to the next band is the least at one k-point, among the states within 0.1 eV of the edge.", "Coordinates of k are in the reciprocal axes of the conventional cell.", "The remaining notes are on the crystal's structure and ground state.", "r²SCAN+rVV10 puts Cu's and Ag's filled d levels too high, so such a compound's gap is typically 0.6 to 1.1 eV too narrow, and can close."], "caution": "Some of these results are doubtful; see the notes after them.", "structure": {"cell": {"a": 14.103, "b": 4.228, "c": 6.05, "beta": 115.68}, "sites": [["Ag", "2a", 0, 0, 0], ["Mg", "2a", 0.3364, 0, 0.3396], ["In", "2a", 0.6649, 0, 0.6517], ["Se", "2a", 0.1713, 0, 0.919], ["Se", "2a", 0.4968, 0, 0.2545], ["Se", "2a", 0.8309, 0, 0.5721]], "relaxed_in": "r²SCAN+rVV10", "starting_structure": "a calculated one, made by putting other elements into a structure from the Materials Project or the Crystallography Open Database and relaxing it with the learned potential PET-OMat"}, "values": {"electron_mass_mₑ": 0.14, "electron_masses_by_direction_mₑ": {"along b": 0.12, "at 5° from the normal to the ab plane": 0.15, "at 5° from a": 0.17}, "electron_density_of_states_mass_mₑ": 0.14, "effective_density_of_conduction_states_at_300_K_per_cm3": 1.3e+18, "conduction_bottom_at": "Γ", "distance_to_the_next_conduction_band_eV": 2.25, "hole_mass_mₑ": 0.78, "hole_masses_by_direction_mₑ": {"along b": 0.3, "at 2° from c": 2.6, "at 2° from the normal to the bc plane": 13}, "hole_density_of_states_mass_mₑ": 2.1, "effective_density_of_valence_states_at_300_K_per_cm3": 7.4e+19, "valence_top_at": "zone-boundary point k = (1, 0, 0)", "distance_to_the_next_valence_band_eV": 0.46}, "ground_state": {"method": "r²SCAN+rVV10", "program": "dft", "energy_above_hull_meV_per_atom": 26, "magnetic_order": "none"}, "notes_on_the_results": {"notes": ["The gap of these bands, 0.65 eV, is well under HSE06's with spin–orbit coupling, 1.21, so a light band's mass is probably too light."], "on_the_method": {"known_error": "These bands' gap is far from HSE06's, which our tests don't cover, and a light band's mass can then be off by a factor of two or more."}}, "run_times": {"this_property": ["r²SCAN+rVV10 single point with band energies (6 atoms, 135 k-points, bands at 94 k-points): 27 s on 4 vCPUs (AMD EPYC).", "r²SCAN+rVV10 single point with band energies, 4 runs (6 atoms, 135 k-points): from 14 s (bands at 320 k-points) to 30 s (bands at 254 k-points) on 16 vCPUs, summing to 74 s.", "BoltzTraP2, band interpolation and Boltzmann transport (6 atoms, 2 bands, 545 irreducible k-points): 5 s on 4 vCPUs (Intel Xeon).", "Together these used 22 vCPU-minutes."]}}